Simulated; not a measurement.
{"title": "Ga(C₂H₅)₂* → GaC₂H₅* + H* + C₂H₄(g), at a threefold atom at the trench's edge and the dimer atom that it bears (Ga–H and As–Ga(C₂H₅)₂) on GaAs(001)-β2(2×4)", "sort": "β-hydride elimination", "process": "epitaxy on GaAs from the vapour, or its doping, pretreatment or contamination", "equation": "Ga(C₂H₅)₂* → GaC₂H₅* + H* + C₂H₄(g)", "surface": "GaAs(001)-β2(2×4): two As dimers on top and one in a trench. It is clean but for the reacting site. The site is a threefold atom at the trench's edge and the dimer atom that it bears (Ga and As), of which the first bears H and the second Ga(C₂H₅)₂. In the equation, * marks a group on the surface.", "method": {"slab": "The slab has 7 atomic layers, and was built at the bulk's r²SCAN+rVV10 lattice constants. Its lowest two layers are held, as is the underside's ending of H on three dangling bonds in four. The top's reconstruction and cover were chosen, and weren't tested against others. For this record DFT relaxed all but the 56 held atoms of the slab's 140 (Ga₄₅As₅₆C₄H₃₅), in a periodic cell of 15.97 by 15.97 Å at 90° (2.55 nm²) that is 27.5 Å high.", "dft": "Plane-wave PAW DFT in our DFT code, with a cutoff of 510 eV (around which the plane waves fade out), the single k-point (0.25, 0.25), Gaussian smearing of 0.02 eV and a dipole correction. Each gas is one molecule in a box, at the same cutoff. Structures were converged on r²SCAN+rVV10's own forces, to 0.03 eV/Å unless a doubt says otherwise, by our optimiser, in which a learned potential only chooses the next point. Each energy is then a single point with a search for lower electronic states, magnetic ones included. The values in HSE06-D3(BJ), rev-vdW-DF2 and RPBE are such single points on r²SCAN+rVV10's structures, and not those methods' own minima or saddles. RPBE has no dispersion term, so can put a state that dispersion binds, as it does a large adsorbed molecule, far too high. The values on a finer k-mesh are single points on the same structures. VASP 6.6.1 repeated r²SCAN+rVV10's single points, with its own PAW datasets and a cutoff of 600 eV.", "search": "Paths were searched with the potential PET-MAD (PET-MAD-S 1.6, learned from r²SCAN without spin), with D3(BJ) added. From 6 choices of reacting atoms it relaxed 138 poses with the bonds half made, tried to climb from 17 of them to saddles, and drove the bonds from 10 other starts, and found 10 paths, repeats included. The choices were of these sorts: the group's β H atom goes to a surface As atom that is bonded to its site; the group's β H atom goes to a surface As atom that is two bonds from its site; the group's β H atom goes to a surface As atom that is three or more bonds from its site. 2 of the lowest paths were then tried in DFT. The record gives one that runs downhill from the gas if there is one, and otherwise the lowest, preferring those without side reactions. Each saddle has a negative curvature in DFT, and was followed down on both sides. A lower path, or another reaction altogether, may exist.", "zero_point_terms": "They are harmonic, from the vibrations of 16 atoms at and around the reacting bonds, with all the others held. Each is for r²SCAN+rVV10's own states, and needn't suit a method whose value is between others.", "warnings": "The optimiser's points go through the program's interface for dynamics, which can warn of a trajectory's energy whenever the search jumps to an unrelated structure. A real change of electronic state at a given structure shows against its single point, and is then listed as a doubt."}, "known_errors": ["Too few measurements were found to check this sort of step. Against 2 barriers to ethylene's leaving from ethyl groups on Si(001), with and without Ge, with zero-point terms added and the lowest of our mechanisms for each, r²SCAN+rVV10 was off by 0.06 eV on average (3% of their mean size), and too high in 1. On the same structures the error was 0.17 eV (9%) in HSE06-D3(BJ), 0.16 eV (8%) in rev-vdW-DF2, 0.59 eV (31%) in RPBE. Both references rest on desorption peaks with an assumed prefactor, and are uncertain by about 15%.", "In 94 random steps of this kind, a second search with two to four times the tries found a path more than 0.1 eV lower, or one with no barrier, in 6, where barriers averaged 1.0 eV. Six slower ones hadn't ended, and neither search can find a mechanism that wasn't among its routes.", "On our structures, mostly of non-metals, VASP's single points repeated 133 of r²SCAN+rVV10's barriers to 0.008 eV on average (1% of their mean size), and 159 reaction energies to 0.012 eV (1%). A finer k-mesh moved such values by under 0.01 eV on average (under 1%), and by 0.17 eV at most.", "Energies are electronic ones, extrapolated to no smearing, with no zero-point, thermal or entropy terms and no spin–orbit coupling. They hold for this slab and coverage, and the slab's size wasn't varied for this case."], "doubts": ["Some of these results are doubtful; see the notes after them."], "reacting_bonds": {"site_and_mechanism": "the group's β H atom goes to a surface As atom that is two bonds from its site", "bonds_to_form": ["H130–As3"], "bonds_to_break": ["C128–H130"], "bonds_free_to_break_or_stay": ["Ga126–C128", "Ga126–C127"]}, "outcome": "One saddle was found on the path. The path's largest rise is from the surface before the step to the products apart.", "values": [{"quantity": "barrier", "definition": "The energy of the saddle less that of the surface before the step.", "eV": {"r²SCAN+rVV10": 2.28, "HSE06-D3(BJ)": 2.44, "rev-vdW-DF2": 2.11, "RPBE": 2.21, "r²SCAN+rVV10 on a finer k-mesh": 2.28, "r²SCAN+rVV10 in VASP": 2.25}, "agreement": "The slab's 3 methods with dispersion span 0.33 eV, or 14% of r²SCAN+rVV10's value.", "zero_point_term_to_add_eV": {"r²SCAN+rVV10": -0.17}}, {"quantity": "reverse barrier", "definition": "The energy of the saddle less that of the path's end.", "eV": {"r²SCAN+rVV10": 0.45, "HSE06-D3(BJ)": 0.54, "rev-vdW-DF2": 0.41, "RPBE": 0.51, "r²SCAN+rVV10 on a finer k-mesh": 0.46, "r²SCAN+rVV10 in VASP": 0.44}, "agreement": "The slab's 3 methods with dispersion span 0.13 eV, or 29% of r²SCAN+rVV10's value.", "zero_point_term_to_add_eV": {"r²SCAN+rVV10": -0.06}}, {"quantity": "largest rise", "definition": "Each method's own largest rise from one state to a later one, between the reactants and the products, among the states that it calculated. In r²SCAN+rVV10 it's from the surface before the step to the products apart.", "eV": {"r²SCAN+rVV10": 2.31, "HSE06-D3(BJ)": 2.44, "rev-vdW-DF2": 2.11, "RPBE": 2.21, "r²SCAN+rVV10 on a finer k-mesh": 2.31, "r²SCAN+rVV10 in VASP": 2.3}, "agreement": "The slab's 3 methods with dispersion span 0.33 eV, or 14% of r²SCAN+rVV10's value.", "zero_point_term_to_add_eV": {"r²SCAN+rVV10": -0.19}}, {"quantity": "reaction energy", "definition": "The energy of the products apart less that of the surface before the step. It's negative where the step releases energy. The surface after was relaxed from this path's end, and may not be in its lowest form.", "eV": {"r²SCAN+rVV10": 2.31, "HSE06-D3(BJ)": 2.41, "rev-vdW-DF2": 2.08, "RPBE": 1.77, "r²SCAN+rVV10 on a finer k-mesh": 2.31, "r²SCAN+rVV10 in VASP": 2.3}, "agreement": "The slab's 3 methods with dispersion agree on the sign, and span 0.33 eV, or 14% of r²SCAN+rVV10's value. RPBE, without dispersion, has the same sign as r²SCAN+rVV10.", "zero_point_term_to_add_eV": {"r²SCAN+rVV10": -0.19}}, {"quantity": "reaction energy to the lowest product found", "definition": "The same equation's energy, to the lowest product of a separate search over sites and conformers, which a learned potential proposed and DFT relaxed. No path to that product was calculated. This case's series take this value. Its route or site, before it relaxed: with the group's Ga atom bridging two atoms of the surface. In it As4 is bonded to H137, As6, Ga14 and Ga13; Ga17 is bonded to As31, As6, As35 and Ga126; Ga126 is bonded to C127, Ga17, As32 and As36; H137 is bonded to As4.", "eV": {"r²SCAN+rVV10": 1.1, "HSE06-D3(BJ)": 1.12, "rev-vdW-DF2": 1.04, "RPBE": 0.75, "r²SCAN+rVV10 on a finer k-mesh": 1.09, "r²SCAN+rVV10 in VASP": 1.07}, "agreement": "The slab's 3 methods with dispersion agree on the sign, and span 0.08 eV, or 7% of r²SCAN+rVV10's value. RPBE, without dispersion, has the same sign as r²SCAN+rVV10."}, {"quantity": "reaction energy before anything leaves", "definition": "The energy of the path's end less that of the surface before the step.", "eV": {"r²SCAN+rVV10": 1.82, "HSE06-D3(BJ)": 1.9, "rev-vdW-DF2": 1.7, "RPBE": 1.7, "r²SCAN+rVV10 on a finer k-mesh": 1.82, "r²SCAN+rVV10 in VASP": 1.81}, "agreement": "The slab's 3 methods with dispersion agree on the sign, and span 0.20 eV, or 11% of r²SCAN+rVV10's value. RPBE, without dispersion, has the same sign as r²SCAN+rVV10.", "zero_point_term_to_add_eV": {"r²SCAN+rVV10": -0.12}}, {"quantity": "desorption energy of what leaves", "definition": "The energy of the products apart less that of the path's end. It includes the surface's relaxation afterwards, and no barrier to it was searched for.", "eV": {"r²SCAN+rVV10": 0.49, "HSE06-D3(BJ)": 0.51, "rev-vdW-DF2": 0.38, "RPBE": 0.06, "r²SCAN+rVV10 on a finer k-mesh": 0.49, "r²SCAN+rVV10 in VASP": 0.49}, "agreement": "The slab's 3 methods with dispersion agree on the sign, and span 0.13 eV, or 27% of r²SCAN+rVV10's value. RPBE, without dispersion, has the same sign as r²SCAN+rVV10.", "zero_point_term_to_add_eV": {"r²SCAN+rVV10": -0.07}}], "rate_constants": {"about": "log₁₀ of rates in s⁻¹ over one saddle at one site, by harmonic transition-state theory. Each takes its method's energies, and r²SCAN+rVV10's quantum vibrations of the atoms that the zero-point terms cover, with those under 50 cm⁻¹ raised to that. The spread is that of the methods with dispersion. It isn't the whole error, since tunnelling, other paths, anharmonic motion and the other atoms' entropy are left out. None is given where a barrier is too low for the theory, or from a molecule that the method binds by under 3kT. They haven't been checked against measurements, and aren't rates of growth or etching.", "tables": [{"of": "From the surface before the step over the saddle.", "rates": [{"celsius": 400, "log10_per_second": {"r²SCAN+rVV10": -3.0, "HSE06-D3(BJ)": -4.3, "rev-vdW-DF2": -1.8, "RPBE": -2.6}, "spread_in_decades": 2.5}, {"celsius": 550, "log10_per_second": {"r²SCAN+rVV10": -0.1, "HSE06-D3(BJ)": -1.1, "rev-vdW-DF2": 1.0, "RPBE": 0.3}, "spread_in_decades": 2.1}, {"celsius": 700, "log10_per_second": {"r²SCAN+rVV10": 2.0, "HSE06-D3(BJ)": 1.1, "rev-vdW-DF2": 2.8, "RPBE": 2.3}, "spread_in_decades": 1.7}]}, {"of": "Backwards from the path's end over the saddle. The molecule can desorb instead, so this doesn't rank gases by how readily they react.", "rates": [{"celsius": 400, "log10_per_second": {"r²SCAN+rVV10": 9.2, "HSE06-D3(BJ)": 8.5, "rev-vdW-DF2": 9.5, "RPBE": null}, "spread_in_decades": 1.0}, {"celsius": 550, "log10_per_second": {"r²SCAN+rVV10": 9.7, "HSE06-D3(BJ)": 9.2, "rev-vdW-DF2": 10.0, "RPBE": null}, "spread_in_decades": 0.8}, {"celsius": 700, "log10_per_second": {"r²SCAN+rVV10": 10.1, "HSE06-D3(BJ)": 9.7, "rev-vdW-DF2": 10.4, "RPBE": null}, "spread_in_decades": 0.7}]}]}, "notes": ["The search met a form of the surface 0.15 eV below the one that it began from, and energies count from the lower. A state that doesn't share that form may be too high by about as much."], "states": {"about": "All of these are r²SCAN+rVV10's, unless a key names another method. An atom's number is its place in the cell, and a bonded neighbour is any atom within about 1.3 times the sum of the covalent radii, which at a saddle can be a mere contact. Energies count from the surface before the step, with any arriving gas far away. An imaginary wavenumber is from DFT's curvature along a direction that the optimiser's model gave, so its size is a lower limit. Stiff vibrations are the harmonic ones above 1300 cm⁻¹, of the atoms around the reacting bonds alone. Bader's charges are left out where their basins were doubtful, and on a slab with covalent bonds between like atoms, where their signs can mislead. Löwdin's are on another scale, and are too positive by the electrons that their orbitals miss, as their mean shows. A slab's gap and edges are those of the whole thin slab at its k-points, surface states and underside included, so they aren't the material's own. Those points omit Γ, so they can overstate even the slab's gap, and serve only to compare states. Where a molecule has no bound empty level, its LUMO is a state of its box. The dipole is the whole cell's, and is positive where its positive end is on top.", "in_order": [{"state": "the surface before the step", "is": "a minimum", "energy_eV": 0.0, "lengths_Å": {"H130–As3": 3.18, "C128–H130": 1.09, "Ga126–C128": 2.94, "Ga126–C127": 1.96}, "bonded_neighbours_Å": {"As3": "Ga12 2.40, Ga13 2.55, Ga126 2.89, As5 2.50", "Ga126": "C134 1.96, C127 1.96, As4 2.50, As3 2.89", "C127": "H133 1.09, H132 1.10, C128 1.53, Ga126 1.96", "C128": "H129 1.09, H130 1.09, H131 1.09, C127 1.53", "H130": "C128 1.09"}, "loewdin_charges_e": {"As3": -0.05, "Ga126": 0.6, "C127": -0.53, "C128": -0.43, "H130": 0.19, "mean of all atoms": 0.03}, "gap_eV": {"r²SCAN+rVV10": 1.55, "HSE06-D3(BJ)": 1.98}, "band_edges_from_the_vacuum_eV": {"r²SCAN+rVV10": {"highest_filled": -5.01, "lowest_empty": -3.47}, "HSE06-D3(BJ)": {"highest_filled": -5.24, "lowest_empty": -3.26}}, "dipole_e_Å": -0.38}, {"state": "the path's start", "is": "a minimum", "energy_eV": 0.0, "lengths_Å": {"H130–As3": 3.19, "C128–H130": 1.09, "Ga126–C128": 2.94, "Ga126–C127": 1.96}}, {"state": "the saddle", "is": "a saddle", "energy_eV": 2.28, "lengths_Å": {"H130–As3": 1.61, "C128–H130": 1.81, "Ga126–C128": 2.96, "Ga126–C127": 2.25}, "angles_deg": {"C128–H130–As3": 133}, "imaginary_wavenumber_per_cm": 600, "bonded_neighbours_Å": {"As3": "H130 1.61, As5 2.46, Ga126 2.50, Ga12 2.59", "Ga126": "C134 1.98, C127 2.25, As4 2.44, As3 2.50", "C127": "H133 1.09, H132 1.09, C128 1.38, Ga126 2.25", "C128": "H129 1.08, H131 1.08, C127 1.38", "H130": "As3 1.61"}, "loewdin_charges_e": {"As3": 0.1, "Ga126": 0.43, "C127": -0.41, "C128": -0.23, "H130": 0.02, "mean of all atoms": 0.03}, "gap_eV": {"r²SCAN+rVV10": 1.13, "HSE06-D3(BJ)": 1.53}, "dipole_e_Å": 0.06, "other_bonds_since_the_reactants": "Ga12–Ga13 formed, and As3–Ga13 parted"}, {"state": "the path's end", "is": "a minimum", "energy_eV": 1.82, "lengths_Å": {"H130–As3": 1.53, "C128–H130": 3.17, "Ga126–C128": 2.58, "Ga126–C127": 2.52}, "bonded_neighbours_Å": {"As3": "H130 1.53, As5 2.46, Ga126 2.51, Ga12 2.73", "Ga126": "C134 1.97, C127 2.52, As4 2.43, As3 2.51", "C127": "H133 1.08, H132 1.08, C128 1.34, Ga126 2.52", "C128": "H131 1.08, H129 1.08, C127 1.34", "H130": "As3 1.53"}, "loewdin_charges_e": {"As3": 0.09, "Ga126": 0.44, "C127": -0.26, "C128": -0.24, "H130": 0.01, "mean of all atoms": 0.03}, "gap_eV": {"r²SCAN+rVV10": 1.48, "HSE06-D3(BJ)": 1.92}, "dipole_e_Å": 0.3, "other_bonds_since_the_reactants": "Ga12–Ga13 formed, and As3–Ga13 parted"}, {"state": "the surface after the step", "is": "a minimum", "lengths_Å": {"H130–As3": 1.52}, "stiff_vibrations_per_cm": [1432, 2109, 3021, 3066], "bonded_neighbours_Å": {"As3": "H130 1.52, As5 2.45, Ga126 2.45, Ga12 2.72", "Ga126": "C134 1.97, As4 2.40, As3 2.45, Ga13 2.74", "H130": "As3 1.52"}, "loewdin_charges_e": {"As3": 0.1, "Ga126": 0.39, "H130": 0.04, "mean of all atoms": 0.03}, "gap_eV": {"r²SCAN+rVV10": 1.31, "HSE06-D3(BJ)": 1.74}, "band_edges_from_the_vacuum_eV": {"r²SCAN+rVV10": {"highest_filled": -4.94, "lowest_empty": -3.63}, "HSE06-D3(BJ)": {"highest_filled": -5.16, "lowest_empty": -3.41}}, "dipole_e_Å": -0.28, "other_bonds_since_the_reactants": "Ga12–Ga13 and Ga13–Ga126 formed, and As3–Ga13 parted"}, {"state": "the leaving gas", "is": "a molecule of C₂H₄", "stiff_vibrations_per_cm": [1382, 1472, 1684, 3122, 3138, 3195, 3225], "bonded_neighbours_Å": {"C127": "H133 1.08, H132 1.08, C128 1.32", "C128": "H131 1.08, H129 1.08, C127 1.32"}, "loewdin_charges_e": {"C127": -0.29, "C128": -0.29, "mean of all atoms": 0.04}, "homo_lumo_gap_eV": {"r²SCAN+rVV10": 6.24, "HSE06-D3(BJ)": 7.1}}]}, "structures": {"about": "Positions in Å of the reacting groups and the atoms that hold them, with the vacuum along +z. The slab is periodic in its plane, so two bonded atoms may be printed a cell apart. The minima and saddles are r²SCAN+rVV10's.", "the path's start": "As3 4.17 6.77 15.54; As4 8.00 6.80 15.38; As5 4.14 9.27 15.60; Ga12 2.66 6.11 13.81; Ga13 6.07 6.22 13.94; Ga126 6.44 6.17 17.23; C127 6.12 7.61 18.52; C128 4.82 7.47 19.31; H129 4.70 8.30 20.01; H130 3.95 7.47 18.65; H131 4.79 6.54 19.88; H132 6.99 7.60 19.19; H133 6.16 8.57 17.99; C134 6.27 4.21 17.33", "the saddle": "As3 3.82 7.34 16.08; As4 7.73 6.78 15.26; As5 4.08 9.75 15.67; Ga12 3.22 6.14 13.86; Ga13 5.83 6.13 13.73; Ga126 5.95 6.27 16.85; C127 6.05 7.47 18.75; C128 4.76 7.88 19.04; H129 4.46 8.91 18.87; H130 3.62 7.55 17.67; H131 4.10 7.27 19.65; H132 6.44 6.60 19.28; H133 6.77 8.21 18.44; C134 5.66 4.37 17.31", "the path's end": "As3 3.79 7.51 16.19; As4 7.66 6.78 15.27; As5 4.07 9.90 15.69; Ga12 3.30 6.14 13.87; Ga13 5.81 6.10 13.68; Ga126 5.91 6.40 16.92; C127 7.07 7.41 18.92; C128 5.91 8.08 18.87; H129 5.83 9.03 18.35; H130 3.07 7.72 17.52; H131 5.02 7.73 19.38; H132 7.16 6.49 19.48; H133 7.96 7.79 18.45; C134 5.59 4.60 17.66"}, "notes_on_the_results": {"doubts": ["This path's product lies 1.2 eV above the lowest that was found in r²SCAN+rVV10, so the rise to it is this path's alone, and the step's may be far lower."]}, "run_times": ["relaxations with the learned potential PET-MAD and D3(BJ) (140 atoms): 68 s on 8 vCPUs (AMD EPYC).", "search for the step's paths with the learned potential PET-MAD and D3(BJ) (140 atoms): 2,170 s on 16 vCPUs (Intel Xeon).", "r²SCAN+rVV10 relaxation in our DFT code, with the learned potential PET-MAD choosing the steps, 6 runs (134 to 140 atoms): 186 to 506 s each on 16 vCPUs (AMD EPYC, Intel Xeon).", "r²SCAN+rVV10 single point in our DFT code, with a search for lower electronic states, 9 runs (134 to 140 atoms): 268 to 1,100 s each on 16 vCPUs (AMD EPYC, AMD EPYC 9755, Intel Xeon).", "r²SCAN+rVV10 search for saddles and their ends in our DFT code, with the learned potential PET-MAD choosing the steps (140 atoms): 6,095 s on 16 vCPUs (AMD EPYC).", "search for the lowest product with the learned potential PET-MAD and D3(BJ), 2 runs (140 atoms): 252 to 1,101 s each on 16 vCPUs (AMD EPYC, Intel Xeon).", "r²SCAN+rVV10 relaxation of a molecule in our DFT code, with the learned potential PET-MAD choosing the steps (6 atoms): 42 s on 8 vCPUs (Intel Xeon).", "r²SCAN+rVV10 single point of a molecule in our DFT code, with a search for lower electronic states, 2 runs (6 atoms): 23 to 27 s each on 8 vCPUs (AMD EPYC, AMD EPYC 9755).", "rev-vdW-DF2 single point in our DFT code, with a search for lower electronic states, 2 runs (134 to 140 atoms): 178 to 546 s each on 16 vCPUs (AMD EPYC, Intel Xeon).", "RPBE single point in our DFT code, with a search for lower electronic states, 2 runs (134 to 140 atoms): 203 to 487 s each on 16 vCPUs (AMD EPYC, Intel Xeon).", "a run of our DFT code that needed more memory, 2 runs (134 atoms): 1,572 to 2,648 s each on 16 vCPUs (Intel Xeon).", "HSE06-D3(BJ) single point in our DFT code, with a search for lower electronic states, 2 runs (134 to 140 atoms): 43 to 44 s each on one H100.", "ωB97M-V single point in our DFT code, with a search for lower electronic states (134 atoms): 126 s on one H100.", "r²SCAN+rVV10 single point in our DFT code, with a search for lower electronic states, 2 runs (134 to 140 atoms): 617 to 791 s each on 60 vCPUs (AMD EPYC, Intel Xeon).", "rev-vdW-DF2 single point of a molecule in our DFT code, with a search for lower electronic states (6 atoms): 14 s on 8 vCPUs (AMD EPYC 9755).", "RPBE single point of a molecule in our DFT code, with a search for lower electronic states (6 atoms): 10 s on 8 vCPUs (Intel Xeon).", "HSE06-D3(BJ) single point of a molecule in our DFT code, with a search for lower electronic states (6 atoms): 13 s on 8 vCPUs (AMD EPYC 9755).", "rev-vdW-DF2 single points on 3 structures in our DFT code, with a search for lower electronic states (140 atoms): 510 s on 16 vCPUs (AMD EPYC).", "RPBE single points on 3 structures in our DFT code, with a search for lower electronic states (140 atoms): 529 s on 16 vCPUs (AMD EPYC).", "HSE06-D3(BJ) single points on 3 structures in our DFT code, with a search for lower electronic states (140 atoms): 127 s on one H100.", "r²SCAN+rVV10 single points on 3 structures in our DFT code, with a search for lower electronic states (140 atoms): 2,042 s on 60 vCPUs (AMD EPYC).", "r²SCAN+rVV10 force constants by finite differences in our DFT code, 4 runs (134 to 140 atoms): 2,828 to 3,715 s each on 16 vCPUs (AMD EPYC, Intel Xeon).", "r²SCAN+rVV10 force constants by finite differences in our DFT code (6 atoms): 103 s on 8 vCPUs (AMD EPYC 9755)."]}